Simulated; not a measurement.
{"material": "amorphous SiO₂/largely crystalline HfO₂ with an oxide layer of 75% Th and 25% Al", "family": "dipole layers between amorphous silica and largely crystalline hafnia", "design": {"dopant": "Th", "codopant": "Al", "share": 25}, "added_cations_1e14_per_cm2": {"Al": 1.81, "Th": 5.44}, "method": "Learned potentials made this structure. NEP89 quenched the two films, and PET-MAD relaxed them, and then, with every mass set to 25 u, melted the middle of the stack at 5000 K, held it at 3200 K for 4.5 ps, cooled it to 1400 K in 9 ps and then to 100 K, and relaxed it. r²SCAN at 500 eV (PAW, Γ point, dipole correction) then relaxed it for up to 12 steps, towards 0.12 eV/Å. Atoms tagged 0 stayed where the potentials put them, and those tagged 2 moved as one body. The undoped stacks' and crystalline oxides' values were calculated beforehand in the DFT code, with the same PAW files. A threshold shift is the vacuum step of a blank, which is the same stack with a layer of HfO₂, less this stack's.", "check_against_measurements": "This method missed its check: for six elements, differences between mean shifts were 0.32 V off, where 0.25 was allowed and predicting no change gives 0.44. That supports a large change's direction, and not its size. The other quantities are unchecked. Measured with Al alone, in other stacks: +40 mV for each 10¹⁴/cm² (Suarez-Segovia et al., IEEE Electron Device Letters), and +0.12 V for 0.56 nm of its oxide (Zheng et al., IEEE Transactions on Electron Devices, 2022). No measured shift was compared for Th.", "limits": "There is no silicon channel, gate metal or fixed charge, and the layer was put at the interface by hand. The potentials have no explicit long-range electrostatics. PET-MAD's energies favour large dipoles more than r²SCAN's do, so it probably exaggerates differences between layers. The slab's free faces can set its gap. The melt's height is fixed by an assumed volume for each oxide, which the added thickness mostly repeats.", "note": "This is one small glass. Its step scatters from glass to glass by 0.6 to 1.2 V, depending on the layer, so only the mean of many is a prediction. A state's shares are as the DFT code divides it among the atoms, and another division would give other shares.", "zero_of_the_shifts": "The blank only adds HfO₂ to HfO₂, which should shift nothing, yet its vacuum step lies 0.26 ± 0.05 V from that of the stack with no layer, for an unknown cause. So the zero of these shifts is unsure by about that much, and those from the blank were mostly more negative than the measured ones. This layer's mean shift is negative from the blank and positive from the stack with no layer, so the calculation doesn't show which way it moves a threshold.", "threshold_shift_of_all_cells_V": {"mean": -0.252, "standard_error": 0.064, "cells": 127, "mean_from_the_stack_with_no_layer": 0.019}, "r2SCAN": {"vacuum_step_hafnia_less_silica_eV": -0.968, "slab_gap_eV": 4.295, "highest_filled_state_shares": {"Si": 0.0, "O": 0.95, "Hf": 0.04, "Th": 0.01, "Al": 0.0}, "lowest_empty_state_shares": {"Si": 0.0, "O": 0.39, "Hf": 0.56, "Th": 0.04, "Al": 0.0}, "threshold_shift_V": -0.56, "largest_force_left_eV_per_angstrom": 0.085, "dopants": {"Al": {"effective_coordination_number": 4.16, "oxygen_bond_angstrom": 1.773, "share_of_its_oxygens_on_Si": 0.29, "share_of_its_oxygens_on_Hf": 0.43}, "Th": {"effective_coordination_number": 5.8, "oxygen_bond_angstrom": 2.363, "share_of_its_oxygens_on_Si": 0.34, "share_of_its_oxygens_on_Hf": 0.55}}, "Si_O_Si_bridges": 42, "oxygens_on_one_Si": 12, "O_O_bonds": 0}, "structure_from_the_learned_potentials": {"cell_angstrom": [10.5, 10.5, 29.0], "elements": "Si O O O O O O O O O Si O Si O O Si Si Si O O O O Si O O O O O Si O O Si O O O Si Si O O O O O O O O Si O Si O O Si Si Si O Si Si Si Si O O Si O O Si O O O Si O O Si O O O Hf Hf Hf O O Hf Hf O O O O Hf O O O Hf O O Hf O O O Hf O O Hf Hf Hf O Hf O O O O Hf O Hf O O O Hf Hf O O O O Hf O Hf O Hf O O O O Hf O O O O O O O Hf O O O O Hf Hf Th O Al O Th O O Th Th Th O Al O O O O O O O Th O O O", "tags": "10111111100010110000100100100100111111000100100010111111100011001100011121121111111122221112121212122121122122222111212221212212122211211121122211111111111111111111111", "positions_angstrom": [[5.848, 4.73, 11.769], [1.604, 3.578, 8.482], [9.013, 1.604, 9.589], [0.519, 3.005, 10.762], [7.355, 5.05, 11.29], [8.105, 9.699, 9.734], [7.337, 10.176, 12.342], [4.877, 5.473, 10.735], [5.576, 9.493, 10.451], [5.848, 6.997, 8.845], [1.526, 3.075, 6.949], [8.261, 9.441, 5.218], [9.982, 5.677, 13.408], [1.726, 1.472, 6.884], [9.525, 6.255, 11.938], [2.541, 8.233, 13.646], [8.939, 3.014, 5.864], [4.393, 4.19, 6.891], [9.164, 0.213, 7.341], [5.529, 4.785, 5.832], [4.403, 1.312, 10.269], [5.599, 0.946, 6.046], [9.341, 0.075, 5.723], [1.387, 9.319, 14.15], [7.541, 5.536, 7.402], [2.897, 3.779, 6.285], [5.437, 3.161, 11.766], [0.413, 10.182, 5.461], [8.28, 0.438, 8.661], [2.259, 7.462, 12.22], [4.138, 5.215, 8.124], [7.196, 8.347, 5.85], [1.401, 5.538, 10.387], [7.335, 7.762, 11.456], [0.697, 0.371, 9.824], [10.309, 1.503, 10.569], [1.496, 9.547, 9.345], [5.594, 0.858, 18.37], [1.435, 9.415, 7.701], [3.192, 10.084, 5.813], [8.231, 4.339, 5.16], [10.166, 1.16, 12.153], [5.116, 2.912, 7.587], [6.744, 0.899, 8.376], [8.482, 6.64, 9.497], [7.1, 5.345, 5.842], [7.702, 2.66, 6.888], [7.386, 6.855, 8.346], [2.955, 9.741, 10.0], [7.171, 6.848, 5.162], [1.635, 3.976, 10.032], [4.545, 6.192, 9.345], [4.013, 2.437, 11.375], [1.017, 5.149, 13.261], [4.423, 10.302, 9.666], [8.192, 6.436, 11.079], [7.104, 9.321, 11.0], [1.708, 10.411, 6.445], [7.702, 8.119, 7.379], [9.097, 1.572, 5.072], [5.896, 5.461, 14.842], [6.448, 6.867, 15.334], [4.488, 10.1, 8.042], [6.295, 1.896, 7.184], [0.952, 8.163, 10.014], [3.233, 2.001, 12.729], [5.653, 8.899, 5.868], [4.717, 10.113, 6.433], [10.487, 3.394, 6.375], [3.044, 3.537, 10.667], [1.971, 7.055, 10.662], [3.306, 7.138, 9.72], [4.601, 5.9, 23.928], [1.005, 5.992, 20.235], [4.987, 5.739, 18.58], [6.04, 9.403, 22.401], [4.364, 2.146, 17.331], [7.01, 4.332, 15.338], [10.105, 9.491, 16.471], [7.401, 0.547, 19.64], [2.348, 7.569, 19.657], [3.945, 9.067, 13.668], [3.431, 6.87, 17.744], [6.201, 5.799, 20.276], [2.16, 5.902, 23.876], [0.79, 2.402, 22.396], [9.852, 9.402, 23.928], [4.925, 0.653, 22.11], [3.43, 9.392, 19.184], [7.58, 4.232, 19.89], [1.097, 2.406, 20.199], [10.174, 7.652, 22.113], [5.303, 9.349, 18.142], [4.926, 7.651, 22.114], [7.789, 1.62, 14.047], [10.176, 4.153, 22.112], [9.998, 9.6, 18.677], [2.16, 2.402, 23.869], [8.707, 5.985, 20.105], [8.706, 4.15, 23.505], [6.043, 2.402, 22.406], [10.106, 5.876, 18.679], [9.852, 5.901, 23.927], [7.573, 7.813, 19.799], [4.415, 9.574, 16.386], [4.925, 4.15, 22.113], [2.201, 0.649, 21.914], [1.081, 7.816, 18.112], [0.791, 5.902, 22.402], [2.16, 9.405, 23.874], [3.453, 4.149, 23.502], [7.41, 2.404, 23.884], [7.453, 4.147, 21.921], [5.287, 1.751, 15.618], [2.425, 4.018, 19.71], [2.719, 5.533, 16.237], [7.453, 0.657, 21.921], [3.789, 4.157, 17.847], [7.452, 7.651, 21.92], [4.6, 9.401, 23.925], [3.454, 0.65, 23.499], [6.741, 2.422, 20.253], [6.04, 5.9, 22.403], [9.144, 3.922, 18.632], [3.454, 7.65, 23.503], [7.41, 9.405, 23.874], [6.119, 9.363, 20.268], [2.203, 4.153, 21.915], [1.027, 9.352, 20.27], [8.705, 7.651, 23.504], [9.854, 2.4, 23.925], [10.174, 0.651, 22.11], [7.453, 9.604, 15.007], [1.222, 4.535, 18.114], [4.601, 2.399, 23.928], [3.481, 2.222, 19.418], [7.382, 9.506, 18.057], [2.299, 0.634, 19.839], [7.41, 5.903, 23.876], [9.591, 6.847, 14.452], [1.117, 0.334, 18.218], [2.203, 7.651, 21.919], [0.79, 9.402, 22.4], [8.706, 0.651, 23.504], [9.294, 0.018, 13.912], [9.123, 7.709, 18.416], [8.198, 3.18, 14.625], [2.487, 7.215, 15.022], [0.273, 2.408, 17.251], [3.542, 5.777, 20.01], [5.688, 5.319, 13.253], [8.326, 7.797, 16.134], [1.233, 2.985, 13.546], [5.581, 0.063, 14.314], [1.668, 3.897, 15.618], [7.994, 4.308, 16.997], [0.185, 1.565, 14.974], [6.116, 7.4, 18.259], [9.133, 1.003, 18.641], [9.024, 5.719, 16.889], [9.325, 4.156, 13.705], [4.465, 5.125, 15.525], [8.832, 2.942, 16.268], [2.032, 9.443, 16.388], [6.571, 4.411, 18.072], [2.692, 1.368, 16.708], [8.723, 9.462, 20.264]]}, "structure_after_r2SCAN": {"cell_angstrom": [10.5, 10.5, 29.0], "elements": "Si O O O O O O O O O Si O Si O O Si Si Si O O O O Si O O O O O Si O O Si O O O Si Si O O O O O O O O Si O Si O O Si Si Si O Si Si Si Si O O Si O O Si O O O Si O O Si O O O Hf Hf Hf O O Hf Hf O O O O Hf O O O Hf O O Hf O O O Hf O O Hf Hf Hf O Hf O O O O Hf O Hf O O O Hf Hf O O O O Hf O Hf O Hf O O O O Hf O O O O O O O Hf O O O O Hf Hf Th O Al O Th O O Th Th Th O Al O O O O O O O Th O O O", "tags": "10111111100010110000100100100100111111000100100010111111100011001100011121121111111122221112121212122121122122222111212221212212122211211121122211111111111111111111111", "positions_angstrom": [[5.756, 4.733, 11.674], [1.604, 3.578, 8.482], [8.965, 1.606, 9.598], [0.44, 3.004, 10.708], [7.268, 5.062, 11.231], [8.098, 9.661, 9.686], [7.247, 10.159, 12.229], [4.75, 5.485, 10.69], [5.538, 9.375, 10.384], [5.848, 6.997, 8.845], [1.526, 3.075, 6.949], [8.261, 9.441, 5.218], [10.018, 5.493, 13.257], [1.726, 1.472, 6.884], [9.55, 6.115, 11.811], [2.58, 8.073, 13.492], [8.939, 3.014, 5.864], [4.393, 4.19, 6.891], [9.164, 0.213, 7.341], [5.529, 4.785, 5.832], [4.444, 1.269, 10.213], [5.599, 0.946, 6.046], [9.341, 0.075, 5.723], [1.442, 9.17, 14.008], [7.541, 5.536, 7.402], [2.897, 3.779, 6.285], [5.435, 3.152, 11.636], [0.413, 10.182, 5.461], [8.28, 0.438, 8.661], [2.224, 7.329, 12.089], [4.138, 5.215, 8.124], [7.196, 8.347, 5.85], [1.399, 5.511, 10.271], [7.381, 7.736, 11.439], [0.672, 0.394, 9.742], [10.286, 1.495, 10.525], [1.469, 9.55, 9.331], [5.505, 0.591, 18.152], [1.435, 9.415, 7.701], [3.192, 10.084, 5.813], [8.231, 4.339, 5.16], [10.214, 1.084, 12.086], [5.116, 2.912, 7.587], [6.744, 0.899, 8.376], [8.5, 6.626, 9.465], [7.1, 5.345, 5.842], [7.702, 2.66, 6.888], [7.386, 6.855, 8.346], [2.918, 9.745, 10.009], [7.171, 6.848, 5.162], [1.607, 3.939, 10.033], [4.51, 6.232, 9.301], [4.042, 2.347, 11.349], [1.049, 4.966, 13.108], [4.401, 10.25, 9.653], [8.189, 6.389, 11.032], [7.074, 9.266, 10.923], [1.708, 10.411, 6.445], [7.702, 8.119, 7.379], [9.097, 1.572, 5.072], [5.81, 5.331, 14.718], [6.367, 6.735, 15.19], [4.488, 10.1, 8.042], [6.295, 1.896, 7.184], [0.897, 8.164, 9.967], [3.384, 1.787, 12.712], [5.653, 8.899, 5.868], [4.717, 10.113, 6.433], [10.487, 3.394, 6.375], [2.947, 3.417, 10.765], [1.932, 7.029, 10.533], [3.25, 7.183, 9.575], [4.463, 5.638, 23.657], [0.886, 5.745, 19.986], [4.875, 5.5, 18.333], [5.902, 9.142, 22.13], [4.324, 1.94, 17.158], [6.957, 4.196, 15.081], [10.007, 9.288, 16.239], [7.271, 0.296, 19.392], [2.229, 7.322, 19.401], [3.986, 8.872, 13.417], [3.33, 6.674, 17.546], [6.067, 5.516, 20.018], [2.021, 5.64, 23.606], [0.651, 2.141, 22.125], [9.714, 9.14, 23.657], [4.787, 0.391, 21.839], [3.292, 9.17, 18.853], [7.454, 3.976, 19.63], [0.972, 2.165, 19.89], [10.036, 7.391, 21.842], [5.208, 9.089, 17.878], [4.788, 7.39, 21.844], [7.76, 1.482, 13.868], [10.037, 3.891, 21.841], [9.882, 9.364, 18.455], [2.021, 2.141, 23.598], [8.575, 5.729, 19.856], [8.567, 3.889, 23.234], [5.904, 2.14, 22.135], [9.99, 5.645, 18.444], [9.714, 5.64, 23.657], [7.461, 7.56, 19.553], [4.379, 9.367, 16.116], [4.787, 3.889, 21.843], [2.063, 0.388, 21.643], [0.963, 7.55, 17.858], [0.652, 5.641, 22.131], [2.021, 9.144, 23.604], [3.315, 3.888, 23.231], [7.272, 2.143, 23.613], [7.315, 3.886, 21.65], [5.239, 1.628, 15.454], [2.327, 3.795, 19.466], [2.626, 5.351, 16.054], [7.315, 0.396, 21.65], [3.655, 3.911, 17.697], [7.314, 7.39, 21.649], [4.462, 9.14, 23.654], [3.315, 0.389, 23.229], [6.614, 2.171, 19.987], [5.901, 5.639, 22.133], [9.032, 3.672, 18.398], [3.316, 7.389, 23.232], [7.272, 9.144, 23.604], [5.991, 9.103, 20.006], [2.065, 3.892, 21.645], [0.91, 9.1, 20.012], [8.566, 7.39, 23.233], [9.715, 2.139, 23.654], [10.036, 0.39, 21.839], [7.446, 9.423, 14.79], [1.106, 4.316, 17.868], [4.462, 2.138, 23.657], [3.411, 1.985, 19.275], [7.29, 9.266, 17.802], [2.209, 0.411, 19.576], [7.272, 5.641, 23.606], [9.628, 6.658, 14.304], [0.979, 0.112, 17.992], [2.064, 7.39, 21.648], [0.652, 9.14, 22.129], [8.568, 0.39, 23.234], [9.252, -0.105, 13.815], [9.026, 7.481, 18.202], [8.148, 3.052, 14.386], [2.498, 7.023, 14.825], [0.107, 2.171, 17.123], [3.43, 5.555, 19.782], [5.482, 5.287, 13.15], [8.274, 7.606, 15.923], [1.29, 2.79, 13.432], [5.542, -0.081, 14.121], [1.712, 3.666, 15.421], [7.881, 4.094, 16.757], [0.19, 1.374, 14.866], [6.014, 7.156, 18.038], [9.005, 0.775, 18.413], [8.905, 5.5, 16.674], [9.329, 3.997, 13.521], [4.454, 4.957, 15.521], [8.736, 2.754, 16.034], [1.99, 9.255, 16.226], [6.449, 4.156, 17.805], [2.69, 1.07, 16.612], [8.595, 9.218, 20.026]]}, "run_times": ["melt and quench of 2 cells with the learned potential PET-MAD, 64 runs (167 atoms): 3,600 to 5,682 s each on 4 vCPUs (AMD EPYC).", "r²SCAN relaxation, 127 runs (167 atoms): 162 to 1,112 s each on 16 vCPUs (AMD EPYC, Intel Xeon).", "HSE06 single point, 4 runs (167 atoms): 688 to 862 s each on 16 vCPUs (AMD EPYC, Intel Xeon)."]}